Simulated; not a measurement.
{"formula": "Cu2BrCl3", "space_group": "C2/m", "property": "electric field gradients and quadrupole couplings", "method": {"name": "r²SCAN+U+rVV10 (U = 3 eV on Cu)", "program": "dft", "known_error": "In our tests on 74 crystals, none a known magnet or with a U, 83 quadrupole couplings lay typically 10% from the measured ones, but small ones can be far off, and in four salts with nearly degenerate d orbitals Fe's Mössbauer splittings were mostly 1.6 to 3 times too large."}, "notes": ["The gradients are for atoms at rest. Vzz is the tensor's principal value of largest size. A coupling is the size of eQVzz/h, for the isotope's tabulated quadrupole moment Q (Stone, IAEA, INDC(NDS)-0833, 2021). A site's number counts its element's sites in the structure's order.", "The gradients are those of the magnetic state, whose order, uneven filling of the orbitals or slight distortion can give a site a gradient or an asymmetry that the structure's symmetry forbids. Where it makes a site's atoms differ, the largest is given. An NQR line leaves out the hyperfine field of that order, which would split it.", "The remaining notes are on the crystal's structure and ground state.", "In our tests on five chlorides and bromides, the gap in r²SCAN with a U was up to 1.5 eV too narrow.", "r²SCAN+U+rVV10 can choose the wrong magnetic order, or give one to a crystal that really has none."], "caution": "The crystal's structure or ground state is in some doubt; see the notes after the results.", "values": {"sites": {"Cu1": {"Vzz_1e21_V_per_m2": -11.0, "asymmetry": 0.02, "Vzz_axis": "at 90° to its shortest bond (to Cl)", "isotope": "63Cu", "quadrupole_coupling_size_MHz": 58.7, "highest_NQR_line_MHz": 29.3}, "Cu2": {"Vzz_1e21_V_per_m2": -14.0, "asymmetry": 0.06, "Vzz_axis": "at 90° to its shortest bond (to Cl)", "isotope": "63Cu", "quadrupole_coupling_size_MHz": 74.6, "highest_NQR_line_MHz": 37.3}, "Br": {"Vzz_1e21_V_per_m2": -24.6, "asymmetry": 0.03, "isotope": "79Br", "quadrupole_coupling_size_MHz": 184, "highest_NQR_line_MHz": 92.0}, "Cl1": {"Vzz_1e21_V_per_m2": -11.2, "asymmetry": 0.37, "isotope": "35Cl", "quadrupole_coupling_size_MHz": 22.1, "highest_NQR_line_MHz": 11.3}, "Cl2": {"Vzz_1e21_V_per_m2": -10.3, "asymmetry": 0.35, "isotope": "35Cl", "quadrupole_coupling_size_MHz": 20.3, "highest_NQR_line_MHz": 10.3}, "Cl3": {"Vzz_1e21_V_per_m2": -10.4, "asymmetry": 0.31, "isotope": "35Cl", "quadrupole_coupling_size_MHz": 20.5, "highest_NQR_line_MHz": 10.4}}}, "structure": {"cell": {"a": 18.197, "b": 3.357, "c": 11.625, "beta": 131.85}, "sites": [["Cu", "4i", 0.1272, 0, 0.3723], ["Cu", "4i", 0.373, 0, 0.1191], ["Br", "4i", 0.4307, 0, 0.5559], ["Cl", "4i", 0.0712, 0, 0.9403], ["Cl", "4i", 0.182, 0, 0.8188], ["Cl", "4i", 0.3197, 0, 0.6899]], "relaxed_in": "r²SCAN+U+rVV10 (U = 3 eV on Cu)", "starting_structure": "a calculated one from the Alexandria database"}, "ground_state": {"method": "r²SCAN+U+rVV10", "program": "dft", "energy_above_hull_meV_per_atom": 8, "magnetic_order": "antiferromagnetic"}, "notes_on_the_results": {"notes": ["By Löwdin's projections, Cu1's d orbitals hold 9.49 electrons, and dxy + dx²−y² − (dxz + dyz)/2 − dz² is −0.47, with z along the axis of Vzz; Cu2's d orbitals hold 9.42 electrons, and dxy + dx²−y² − (dxz + dyz)/2 − dz² is −0.53, with z along the axis of Vzz. These counts move charge from anions to cations, so they compare only between sites with like neighbours, and to about 0.03 electron. A positive imbalance makes Vzz more positive, but uneven p orbitals, which aren't counted, often outweigh it.", "The remaining notes are on the crystal's structure and ground state.", "The electrons with a U may settle in several states, and this is the lowest that a search found in this cell."]}, "run_times": {"this_property": ["r²SCAN+U+rVV10 single point with electric field gradients (12 atoms, 180 k-points, spin-polarised): 58 s on 16 vCPUs (Intel Xeon).", "r²SCAN+U+rVV10 single point (12 atoms, 180 k-points, spin-polarised): 94 s on 16 vCPUs (Intel Xeon).", "Together these used 41 vCPU-minutes."]}}